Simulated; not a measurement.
{"formula": "Bi3V16O32", "space_group": "P1", "property": "refractive index and optical absorption", "method": {"name": "r²SCAN+U by independent particles, moved to HSE06's gap, without excitons, local fields, phonons or spin–orbit coupling", "program": "dft", "known_error": "In our test on PbTe, whose gap spin–orbit coupling nearly closes, this method falsely made it a solar cell of 28% efficiency."}, "notes": ["Spin–orbit coupling, which is left out, may change the gap and this spectrum.", "HSE06 can hold up moments and open a false gap in a compound that is really a metal, as many with one d electron or a mixed valence are.", "The onsets share the error of HSE06's gap. In our tests on seven magnetic oxides of Ti or V, HSE06's gap was 0.9 to 2.2 eV wider than the measured one.", "Coordinates of k are in the reciprocal axes of the conventional cell.", "The remaining notes are on the crystal's structure and ground state.", "The ground state's band edges weren't searched for again with spin–orbit coupling, so its gap with that may be too wide. The ground state's two gaps alone don't show whether spin–orbit coupling has inverted the bands.", "In our tests on oxides, the gap in r²SCAN with a U missed measured ones by 0.5 eV on average, and was about as often too wide as too narrow.", "With spin–orbit coupling a gap in r²SCAN+U is usually too narrow, unless the bands are inverted, so it needn't be nearer the real one than the gap without.", "r²SCAN+U can choose the wrong magnetic order, or give one to a crystal that really has none."], "caution": "Some of these results are doubtful; see the notes after them.", "structure": {"cell": {"a": 7.086, "b": 8.34, "c": 10.25, "alpha": 99.89, "beta": 99.17, "gamma": 96.52}, "sites": [["Bi", "1a", 0.0066, 0.009, 0.0095], ["Bi", "1a", 0.0146, 0.7591, 0.7317], ["Bi", "1a", 0.0279, 0.4983, 0.4607], ["V", "1a", 0.2024, 0.4494, 0.9522], ["V", "1a", 0.2044, 0.2005, 0.7076], ["V", "1a", 0.1996, 0.9545, 0.4532], ["V", "1a", 0.2049, 0.7039, 0.2031], ["V", "1a", 0.4867, 0.8233, 0.9896], ["V", "1a", 0.4918, 0.5753, 0.7389], ["V", "1a", 0.4897, 0.322, 0.486], ["V", "1a", 0.4935, 0.0765, 0.2366], ["V", "1a", 0.5397, 0.1856, 0.9838], ["V", "1a", 0.5377, 0.4316, 0.2313], ["V", "1a", 0.5375, 0.9353, 0.7292], ["V", "1a", 0.5415, 0.687, 0.4772], ["V", "1a", 0.8239, 0.3085, 0.7603], ["V", "1a", 0.8295, 0.5524, 0.0118], ["V", "1a", 0.8254, 0.0611, 0.5151], ["V", "1a", 0.8241, 0.8055, 0.2651], ["O", "1a", 0.0564, 0.2331, 0.8582], ["O", "1a", 0.053, 0.4945, 0.1008], ["O", "1a", 0.0586, 0.9746, 0.6148], ["O", "1a", 0.0569, 0.7182, 0.3632], ["O", "1a", 0.3013, 0.4285, 0.7868], ["O", "1a", 0.305, 0.1756, 0.5387], ["O", "1a", 0.3134, 0.6798, 0.0315], ["O", "1a", 0.3024, 0.9314, 0.2905], ["O", "1a", 0.3574, 0.5258, 0.5433], ["O", "1a", 0.351, 0.0154, 0.0371], ["O", "1a", 0.3587, 0.7735, 0.7946], ["O", "1a", 0.3775, 0.2797, 0.2954], ["O", "1a", 0.3853, 0.3658, 0.0466], ["O", "1a", 0.3906, 0.1147, 0.7937], ["O", "1a", 0.3884, 0.8578, 0.5447], ["O", "1a", 0.3981, 0.6086, 0.297], ["O", "1a", 0.6321, 0.901, 0.1692], ["O", "1a", 0.6388, 0.3957, 0.6712], ["O", "1a", 0.64, 0.651, 0.924], ["O", "1a", 0.6392, 0.1424, 0.4239], ["O", "1a", 0.6566, 0.2386, 0.1695], ["O", "1a", 0.6698, 0.9827, 0.9242], ["O", "1a", 0.6701, 0.7361, 0.6724], ["O", "1a", 0.6736, 0.4922, 0.4254], ["O", "1a", 0.7193, 0.5753, 0.1798], ["O", "1a", 0.7202, 0.333, 0.9263], ["O", "1a", 0.7286, 0.082, 0.6827], ["O", "1a", 0.7139, 0.8292, 0.4351], ["O", "1a", 0.9703, 0.7892, 0.104], ["O", "1a", 0.9697, 0.5325, 0.8556], ["O", "1a", 0.9735, 0.2777, 0.6096], ["O", "1a", 0.9733, 0.0148, 0.3682]], "relaxed_in": "r²SCAN+U (U = 1 eV on V)", "starting_structure": "a calculated one from the Materials Project"}, "values": {"refractive_index_at_long_wavelengths": 3.11, "electronic_permittivity": 9.69, "refractive_index_at_589_nm": 2.46, "refractive_index_at_589_nm_by_polarisation": {"at 45° from b": 2.24, "at 30° from a": 2.45, "at 46° from c": 2.73}, "birefringence_at_long_wavelengths": 0.357, "birefringence_at_589_nm": 0.486, "abbe_number": null, "onset_of_direct_absorption_at_1_per_μm_eV": 1.0, "onset_above_band_gap_eV": 0.05, "onset_of_direct_absorption_at_10_per_μm_eV": 1.25, "direct_absorption_at_589_nm_per_μm": 22, "efficiency_of_an_ideal_solar_cell_0.5_μm_thick_by_direct_absorption_percent": 29.8}, "ground_state": {"method": "r²SCAN+U", "program": "dft", "energy_above_hull_meV_per_atom": 13, "magnetic_order": "ferromagnetic", "kind_of_order_is_decided_in_this_method": false}, "notes_on_the_results": {"notes": ["Spin–orbit coupling takes much of r²SCAN+U's gap, so this spectrum, which lacks it, may be far from the real one.", "Every transition is moved up by 0.71 eV, which makes the least direct gap 0.96 eV, as in HSE06. That is also its band gap, to within 0.02 eV. The calculated cell is nearly 4 copies of a smaller one, whose bands it folds together, so the least direct gap here may be an indirect gap of that smaller cell.", "The transition across r²SCAN+U's least direct gap, at a point near k = (0.04, 0.44, −0.22) in this cell's folded zone, is forbidden or nearly so: its Kane energy 2|p|²/m is under 0.01 eV. The first transition at that point whose mean Kane energy is 1 eV or more lies 1.81 eV higher.", "The polarisations' onsets lie close together: their spread, from where one reaches 1 per μm to where all do, is 0.05 eV.", "Up to 8 eV, the mean ε₂, smoothed by 0.1 eV, has peaks of 8.8 at 1.5 eV and 7.6 at 2.9 eV.", "Light of 589 nm lies above the direct gap, so the index there is the real part of a complex one, which we haven't tested and which can change fast with the wavelength. The mean index doesn't rise from 656 nm to 486, where it is 2.66 and 2.46, so it has no Abbe number.", "Sunlight (AM1.5G) offers 50.8 mA/cm² above the band gap of 0.95 eV, of which a film 500 nm thick on a mirror, with no reflection at its front, absorbs 48.8. With only the radiative loss of a perfect absorber with that gap, a film's efficiency would be 29.8%. That is as uncertain as the absorption near the edge.", "The shift exceeds the gap that it corrects, so the strength of the absorption near the edge is uncertain. Where that absorption is strong, the index is uncertain too, even at long wavelengths. In a magnet one shift for all transitions is crude, and those within an ion's own shell, which colour many such crystals, are missing. With Bi, spin–orbit coupling could lower the edge by anything from almost nothing to about 1.2 eV, and no value from this spectrum is corrected for that. If p, d or f levels of Bi form a band edge, spin–orbit coupling mixes them, which can brighten a weak or forbidden transition, though not one that parity forbids.", "The remaining notes are on the crystal's structure and ground state.", "The magnetic order is undecided, since the lowest states are too close to rank with confidence.", "The gap depends on the order: in r²SCAN+U and on the same k-points, another state, with opposed spins and no net moment, has a gap that is 0.11 eV wider."]}, "run_times": {"this_property": ["HSE06 single point with band energies, 5 runs (51 atoms, 12 k-points, spin-polarised): from 3.9 min (bands at 9 k-points) to 4.6 min (bands at 15 k-points) on 32 vCPUs (AMD EPYC), summing to 22 min.", "PBEsol+U single point, 2 runs (51 atoms, 6 k-points, spin-polarised): 72 to 83 s each on 4 vCPUs (AMD EPYC).", "PBEsol+U search for the lowest filling of the orbitals (51 atoms, 6 k-points, spin-polarised, light settings): 3.3 min on 16 vCPUs (AMD EPYC).", "r²SCAN+U single point with independent-particle optics (51 atoms, 96 k-points, 448 bands, k·p interpolation between the k-points, spin-polarised): 12 min on 16 vCPUs (AMD EPYC).", "r²SCAN+U single point with independent-particle optics (51 atoms, 96 k-points, 1 k-point for the optics, 137 empty bands, spin-polarised): 28 min on 16 vCPUs (AMD EPYC).", "Together these used 23 vCPU-hours."]}}